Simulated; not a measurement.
{"film": "amorphous SnO₂", "guest": "Re", "method": "Plane-wave PAW r²SCAN, at Γ and 330 eV, with one added atom in a few amorphous cells. The cells were quenched by a learned potential, or built by bond switching with an assumed chemistry and annealed by one, and then relaxed by DFT.", "no_result": "At every charge that was tried, r²SCAN left an electron, a hole or a spin away from the guest in most of the cells. Its gap is too narrow, so that needn't be so in the real film.", "run_times": ["a relaxation of the film alone, in r²SCAN at the searches' cutoff, in the DFT code, 2 runs (105 atoms): 21 to 22 s each on 4 vCPUs (AMD EPYC).", "the guest's starting places, by geometry alone, 2 runs: 6 to 7 s each on 4 vCPUs (AMD EPYC 9755).", "relaxations with a learned potential, and not DFT, 24 runs (106 atoms): 3 to 17 s each on one shared H100.", "relaxations at each charge, in r²SCAN at the searches' cutoff, in the DFT code, 2 runs (106 atoms): 100 to 105 s each on one H100.", "the free atom in r²SCAN, in the DFT code (1 atoms): 25 s on 8 vCPUs (AMD EPYC).", "the free atom in r²SCAN+rVV10, in the DFT code (1 atoms): 38 s on 8 vCPUs (AMD EPYC).", "the free atom in PBEsol, in the DFT code (1 atoms): 18 s on 8 vCPUs (AMD EPYC).", "the free atom in HSE06, in the DFT code (1 atoms): 29 s on 8 vCPUs (AMD EPYC).", "the free atom in DD-PBE0, in the DFT code (1 atoms): 44 s on 8 vCPUs (AMD EPYC 9755).", "the guest's own crystal, relaxed in r²SCAN, in the DFT code (2 atoms): 18 s on 8 vCPUs (AMD EPYC).", "the guest's own crystal, relaxed in r²SCAN+rVV10, in the DFT code (2 atoms): 19 s on 8 vCPUs (AMD EPYC).", "the guest's own crystal, relaxed in PBEsol, in the DFT code (2 atoms): 13 s on 8 vCPUs (AMD EPYC)."]}